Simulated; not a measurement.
{"case": "Ru in place of Ti at the interface of C49-TiSi₂(010) on Si₀.₅Ge₀.₅(001)", "method": "The results below are calculated by density functional theory, and not measured. Each follows the name of its functional. The learned potential PET-MAD relaxed 241 starting structures. From its lowest, r²SCAN in our DFT code (PAW, 500 eV, Gaussian smearing of 0.1 eV) relaxed 23 to 0.02 eV/Å on a shifted 3×3 k-mesh, and gave the listed sites' values on 5×5. The slab has a dipole correction. Its two ends are held, at the distance that PET-MAD's relaxation or else the clean cell gave, unless r²SCAN's stress across it was over 0.3 GPa and so reset that. HSE06, also in our DFT code, ran on the whole cell at r²SCAN's structures. Its value is its difference from r²SCAN on 3×3, added to r²SCAN's. Taking that on 2×2 instead moves the energies and shifts that are given by up to 0.02 eV. For 3 of HSE06's sites our DFT code warned that a state with a gap or unpaired electrons might lie lower, which wasn't pursued. Band edges are the bulk crystal's in the same functional, placed in the cell by the potential at its atoms. For the lower density, only each region's lowest site, and any undistorted rival of a distorted one, were relaxed again by r²SCAN in a wider cell, with spin where they had it and values on 3×3. The meshes leave a change of under about 0.03 eV between the densities unresolved. A site has spin only where a moment is given. Nothing has spin–orbit coupling.", "check_against_measurements": "This method failed its check against measurements: r²SCAN missed 14 segregation and partition energies at silicides and germanides by 0.46 eV (root mean square), against 0.28 eV for guessing zero, though nearly all of those rest on one study each and about half weren't at equilibrium. Its shifts at the lowest site missed 22 measured changes in the effective barrier, mostly at unknown densities of dopant, by 0.26 eV, against 0.29 eV for guessing no change, and had the right sign for only 11 of the 15 that were 0.1 eV or more. No measurement tested the segregation energy from the semiconductor's interior, which site is lowest, the barriers themselves, or any value in HSE06 or at the lower density.", "numerical_checks": "In 24 cases at contacts, r²SCAN single points in VASP came within 0.08 eV of our DFT code's for one segregation energy each and any shift, and a finer k-mesh moved those by up to 0.04 eV. A longer search found no lower site for that energy but for a form of Se in Si that only a dense sheet can take. A slab thinner by a fifth moved four dopants' energies at one contact by up to 0.07 eV from the semiconductor's interior and 0.13 eV from the metal's.", "limits": "This is one ordered interface at 0 K, with one dopant atom in each cell. It has no steps, dislocations, vacancies, clusters or second phases, which can dominate a real sample, and nothing tests whether so much of the dopant would dissolve.", "interface": "Calculated figures here are r²SCAN's, unless another method is named. C49-TiSi₂ (space group Cmcm, with a = 3.53, b = 13.52 and c = 3.57 Å before straining) is laid with its (010) face on Si₀.₅Ge₀.₅(001), and its [1 0 1] direction along the semiconductor's [2 1 0]. The semiconductor has r²SCAN's own lattice, and the contact is strained to fit it, by −1.0% both along that direction and across it, with a shear strain of 0.5%. That leaves it under a mean compression of 2.8 GPa, which a relaxed film lacks. That stress raises a dopant's energy inside the contact by about 0.09 eV for each 5 Å³ that it adds, and does the opposite for one that shrinks the crystal. This orientation was picked because it fits a small cell, and needn't be the one in which a real film grows. The SiGe is an ordered stand-in for the random alloy, in which every atom has two Si and two Ge neighbours. The Si₀.₅Ge₀.₅ ends in a plane of 2 Si and 2 Ge, with 1 bond between those atoms. The next plane has 5 Si, and the one over it 5 Ti. The bonds from the semiconductor to the contact, up to 1.2 times the sum of the covalent radii, are 3 Ge–Si of 2.45 to 2.68 Å, 2 Si–Si of 2.37 to 2.39 Å, 2 Si–Ti of 2.64 to 2.83 Å and 2 Ge–Ti of 2.68 to 2.81 Å. The slab has 29 Å of the semiconductor under 17 Å of the contact. The contact's far face is held on the strained crystal's sites, and is bare. Hydrogen closes every bond of the semiconductor's far face. The learned potential PET-MAD searched over where each crystal ends and how the two lie, with single atoms of Ti and Si added or removed, and r²SCAN relaxed 10 of its lowest structures. The lowest of those was taken. Short anneals with that potential then found no lower arrangement of the same atoms, and in r²SCAN another is only 0.16 eV higher. The search may have missed a lower structure, and kept only abrupt ones, so any mixing or further reaction of the two crystals is left out. The structure wasn't compared with a measured one.", "definitions": "The segregation energy is that of the cell with Ru on the lowest site found at the interface, less that with it on the lowest found in one side's interior, both in place of Ti. It is negative where the dopant prefers the interface, which reaches from about 3.0 Å under the boundary to 4.6 Å over it. The boundary is the height at which Si₀.₅Ge₀.₅, below, meets C49-TiSi₂. The energies in sites count from that lowest site at the interface. Every cell is neutral and has one dopant, so in an interior too the dopants form a sheet. Its carriers can pass to the other side, 1 to 2 nm away, so that reference isn't a bulk crystal's at a set Fermi level. The shift is the doped cell's barrier for electrons less the clean cell's, from the electrostatic potential at the deep atoms of each side, so that it includes any band bending in the first 1 to 2 nm. The barrier for holes changes by as much the other way. A barrier lies between the Fermi level and a band edge of bulk Si₀.₅Ge₀.₅, and is negative where the Fermi level is in that band. Ru was also tried in place of Ge or Si or as an interstitial, with DFT only where the potential put that near the lowest. Sites that replace different atoms are compared at the chemical potentials that the crystals Si, Ge and TiSi₂ set.", "dopant_density_in_1e14_per_cm2": 1.62, "segregation_energy_eV": {"from the interior of C49-TiSi₂": {"r2SCAN": -1.83, "HSE06": -1.9}}, "electron_barrier_shift_eV": {"r2SCAN": -0.02, "HSE06": -0.02}, "lowest_site_at_the_interface": {"relaxed_in": "r2SCAN", "place": "the second atomic layer of C49-TiSi₂", "sort": "in place of Ti", "height_over_the_boundary_A": 2.0, "neighbours": "8 Si at 2.44 to 2.59 Å and 1 Ti at 3.42 Å", "replaces_atom": 121}, "barriers_eV": {"r2SCAN": {"clean": {"for electrons": 0.39, "for holes": 0.2}, "doped": {"for electrons": 0.37, "for holes": 0.22}}, "HSE06": {"clean": {"for electrons": 0.53, "for holes": 0.4}, "doped": {"for electrons": 0.51, "for holes": 0.42}}}, "at_a_lower_density_in_r2SCAN": {"dopant_density_in_1e14_per_cm2": 0.81, "segregation_energy_eV": {"from the interior of C49-TiSi₂": -1.79}, "electron_barrier_shift_eV": 0.02, "neighbours_at_the_interface": "8 Si at 2.44 to 2.59 Å and 2 Ti at 3.36 to 3.48 Å"}, "over_all_sorts_of_site_in_r2SCAN": {"lowest_sort": {"at the interface": "in place of Ti", "inside Si₀.₅Ge₀.₅": "in place of Si", "inside C49-TiSi₂": "in place of Ti"}, "segregation_energy_eV": {"from the interior of Si₀.₅Ge₀.₅": -2.57, "from the interior of C49-TiSi₂": -1.83}, "electron_barrier_shift_eV": -0.02}, "sites": [{"relaxed_in": "r2SCAN", "place": "the interior of Si₀.₅Ge₀.₅", "sort": "in place of Si", "height_over_the_boundary_A": -16.2, "neighbours": "2 Si at 2.31 Å and 2 Ge at 2.38 Å", "replaces_atom": 44, "counts_as_the_interface": false, "energy_eV": {"r2SCAN": 2.57}}, {"relaxed_in": "r2SCAN", "place": "the interior of Si₀.₅Ge₀.₅", "sort": "in place of Ge", "height_over_the_boundary_A": -14.8, "neighbours": "2 Si at 2.31 Å and 2 Ge at 2.38 to 2.39 Å", "replaces_atom": 49, "counts_as_the_interface": false, "energy_eV": {"r2SCAN": 2.62}}, {"relaxed_in": "r2SCAN", "place": "the second atomic layer of C49-TiSi₂", "sort": "in place of Ti", "height_over_the_boundary_A": 2.0, "neighbours": "8 Si at 2.44 to 2.60 Å and 1 Ti at 3.41 Å", "replaces_atom": 103, "counts_as_the_interface": true, "energy_eV": {"r2SCAN": 0.03, "HSE06": 0.05}, "electron_barrier_shift_eV": {"r2SCAN": 0.0, "HSE06": 0.02}}, {"relaxed_in": "r2SCAN", "place": "the second atomic layer of C49-TiSi₂", "sort": "in place of Ti", "height_over_the_boundary_A": 2.0, "neighbours": "8 Si at 2.44 to 2.59 Å and 1 Ti at 3.42 Å", "replaces_atom": 121, "counts_as_the_interface": true, "energy_eV": {"r2SCAN": 0.0, "HSE06": 0.0}, "electron_barrier_shift_eV": {"r2SCAN": -0.02, "HSE06": -0.02}}, {"relaxed_in": "r2SCAN", "place": "the second atomic layer of C49-TiSi₂", "sort": "in place of Ti", "height_over_the_boundary_A": 2.0, "neighbours": "8 Si at 2.40 to 2.68 Å, 1 Ge at 3.33 Å and 2 Ti at 3.42 to 3.46 Å", "replaces_atom": 115, "counts_as_the_interface": true, "energy_eV": {"r2SCAN": 0.38}, "electron_barrier_shift_eV": {"r2SCAN": 0.02}}, {"relaxed_in": "r2SCAN", "place": "the second atomic layer of C49-TiSi₂", "sort": "in place of Ti", "height_over_the_boundary_A": 2.1, "neighbours": "9 Si at 2.41 to 3.28 Å and 2 Ti at 3.44 to 3.45 Å", "replaces_atom": 109, "counts_as_the_interface": true, "energy_eV": {"r2SCAN": 0.23}, "electron_barrier_shift_eV": {"r2SCAN": 0.04}}, {"relaxed_in": "r2SCAN", "place": "the interior of C49-TiSi₂", "sort": "in place of Ti", "height_over_the_boundary_A": 8.7, "neighbours": "10 Si at 2.48 to 3.11 Å and 2 Ti at 3.52 to 3.55 Å", "replaces_atom": 127, "counts_as_the_interface": false, "energy_eV": {"r2SCAN": 1.83, "HSE06": 1.9}}], "change_in_an_electrons_potential_energy": {"about": "In r²SCAN, with the dopant on that lowest site: the median over the other atoms in slices of 4 Å, against the deep atoms of Si₀.₅Ge₀.₅.", "height_over_the_boundary_A": [-29, -26, -22, -18, -13, -10, -6, -2, 2, 7, 10, 14, 17], "eV": [0.0, 0.0, 0.0, 0.0, 0.0, 0.0, 0.0, -0.01, -0.13, 0.01, 0.01, 0.02, 0.02]}, "structures": {"about": "Cartesian positions in Å, both relaxed in r²SCAN. The doped one has the lowest site at the interface, and began from PET-MAD's relaxed structure. Atoms count from 1.", "cell": [[5.5488, 5.5488, 0.0], [-5.5488, 5.5488, 0.0], [0.0, 0.0, 61.5649]], "boundary_z": 37.86, "held_atoms": [1, 2, 3, 5, 17, 18, 19, 21, 33, 34, 35, 36, 37, 38, 39, 40, 141, 143, 144, 149, 151, 152, 157, 159, 160, 165, 167, 168, 173, 175, 176], "clean": ["Si -1.582 3.877 7.877", "Ge 1.146 6.705 7.832", "Si -0.002 8.294 9.186", "Si -1.340 6.912 10.558", "Ge -2.709 5.556 9.133", "Ge -4.159 4.162 10.533", "Si -0.030 11.051 11.935", "Si -1.361 9.669 13.323", "Ge -2.748 8.291 11.929", "Ge 1.350 1.354 13.316", "Si -0.029 2.739 14.712", "Si 4.187 6.904 16.099", "Ge 2.804 5.519 14.704", "Ge 1.355 4.133 16.095", "Si -0.030 5.520 17.485", "Ge -2.745 2.747 17.486", "Si -1.583 9.426 7.876", "Ge 1.146 1.156 7.832", "Si -0.001 2.745 9.186", "Si -1.340 1.363 10.557", "Ge 2.839 5.557 9.132", "Ge 1.390 4.162 10.533", "Si -0.029 5.502 11.935", "Si -1.361 4.120 13.323", "Ge 2.800 8.291 11.928", "Ge 1.351 6.903 13.316", "Si -0.029 8.288 14.711", "Si -1.362 6.904 16.097", "Ge -2.745 5.518 14.704", "Ge 1.355 9.681 16.096", "Si -0.030 11.068 17.487", "Ge -2.745 8.295 17.484", "H -2.648 2.873 7.648", "H -1.130 4.266 6.517", "H 0.110 5.599 7.601", "H 1.552 7.171 6.435", "H -2.649 8.422 7.647", "H -1.129 9.815 6.517", "H -5.438 5.599 7.603", "H 1.552 1.621 6.434", "Si -1.361 4.136 18.875", "Ge 1.353 6.910 18.874", "Si -0.031 8.298 20.265", "Si -1.362 6.913 21.655", "Ge -2.745 5.525 20.263", "Ge 1.354 9.689 21.651", "Si 5.518 5.531 23.037", "Si -1.360 9.697 24.429", "Ge -2.746 8.302 23.046", "Ge 1.349 1.367 24.432", "Si -0.033 2.757 25.822", "Si -1.364 1.373 27.217", "Ge 2.805 5.535 25.821", "Ge 1.354 4.148 27.205", "Si -0.034 5.550 28.578", "Ge -2.742 2.758 28.618", "Si -1.362 9.683 18.875", "Ge 1.354 1.362 18.874", "Si -0.029 2.751 20.263", "Si -1.362 1.365 21.648", "Ge 2.802 5.523 20.263", "Ge 1.354 4.139 21.656", "Si -0.031 5.529 23.046", "Si -1.365 4.140 24.431", "Ge -2.745 2.753 23.038", "Ge 1.356 6.920 24.431", "Si -0.026 8.314 25.817", "Si -1.363 6.923 27.187", "Ge -2.753 5.525 25.819", "Ge 1.352 9.695 27.227", "Si 5.511 5.539 28.615", "Ge -2.743 8.301 28.581", "Si -1.349 4.174 29.978", "Ge 1.338 6.918 29.994", "Si -0.038 8.316 31.386", "Si -1.367 6.929 32.778", "Ge -2.742 5.541 31.379", "Ge 1.355 9.706 32.771", "Si -0.046 0.081 34.066", "Si 4.239 4.278 35.501", "Ge -2.695 8.297 34.242", "Ge 1.319 1.363 35.595", "Si 0.000 2.793 37.016", "Ge 2.780 5.544 36.977", "Si -1.378 9.682 29.986", "Ge 1.362 1.386 29.989", "Si -0.005 2.806 31.364", "Si -1.366 1.388 32.647", "Ge 2.767 5.500 31.374", "Ge 1.348 4.147 32.866", "Si -0.097 5.554 34.225", "Si -1.397 4.051 35.541", "Ge 2.817 8.243 34.088", "Ge 1.342 6.957 35.579", "Si 0.414 8.819 36.805", "Ge -3.251 5.007 36.818", "Ti 1.372 9.676 39.329", "Ti -0.823 8.578 43.480", "Si 1.387 9.680 44.101", "Si -0.865 8.562 38.808", "Si 0.834 8.005 41.447", "Si -0.272 10.240 41.442", "Ti -3.046 7.458 39.523", "Ti 0.282 0.792 43.486", "Si -3.049 7.454 44.080", "Si 0.173 0.846 38.847", "Si -3.610 5.803 41.442", "Si 0.833 2.465 41.477", "Ti -0.785 3.019 39.524", "Ti 2.491 7.469 43.488", "Si -0.835 3.016 44.086", "Si 2.590 7.430 38.870", "Si 4.160 6.902 41.475", "Si -2.504 3.566 41.447", "Ti 3.556 5.240 39.526", "Ti 1.388 4.129 43.513", "Si 3.609 5.245 44.085", "Si 1.386 4.123 38.400", "Si 3.037 3.569 41.476", "Si 1.943 5.793 41.482", "Ti 0.274 6.353 39.535", "Ti -1.952 5.231 43.478", "Si 0.273 6.354 44.080", "Si -1.919 5.229 38.910", "Si -0.261 4.691 41.480", "Si -1.388 6.906 41.473", "Ti -3.608 5.793 46.298", "Si -0.280 10.235 45.687", "Ti 3.052 3.575 46.294", "Si 0.834 2.462 45.677", "Ti -0.277 4.685 46.294", "Si -2.495 3.575 45.687", "Ti 4.161 6.905 46.295", "Si 1.940 5.799 45.677", "Ti 0.832 8.016 46.297", "Si -1.388 6.904 45.679", "Ti -0.278 10.235 50.282", "Si -3.607 5.796 50.946", "Si 1.387 9.679 48.298", "Si 0.278 0.801 48.299", "Ti -3.052 7.461 53.073", "Si 0.277 0.802 52.583", "Si -3.607 5.796 55.065", "Si 0.832 2.467 55.065", "Ti 0.832 2.466 50.280", "Si 3.051 3.576 50.946", "Si -3.052 7.460 48.296", "Si 1.387 4.131 48.296", "Ti 3.606 5.241 53.073", "Si 1.387 4.131 52.585", "Si 3.051 3.577 55.065", "Si 1.942 5.796 55.065", "Ti -2.498 3.576 50.282", "Si -0.278 4.686 50.946", "Si -0.832 3.021 48.296", "Si -1.941 5.240 48.298", "Ti 0.277 6.351 53.073", "Si -1.943 5.241 52.583", "Si -0.278 4.686 55.065", "Si -1.388 6.906 55.065", "Ti 1.942 5.795 50.280", "Si 4.161 6.905 50.946", "Si 3.606 5.241 48.296", "Si 2.496 7.460 48.298", "Ti -0.833 3.022 53.073", "Si 2.496 7.461 52.583", "Si 4.161 6.906 55.065", "Si -2.498 3.576 55.065", "Ti -1.388 6.905 50.281", "Si 0.832 8.015 50.946", "Si 0.277 6.350 48.295", "Si -0.834 8.570 48.298", "Ti 1.387 9.680 53.073", "Si -0.833 8.570 52.583", "Si 0.832 8.016 55.065", "Si -0.278 10.235 55.065"], "doped": ["Si -1.582 3.877 7.853", "Ge 1.146 6.705 7.807", "Si -0.002 8.294 9.162", "Si -1.347 6.923 10.536", "Ge -2.709 5.556 9.109", "Ge -4.167 4.174 10.510", "Si -0.031 11.074 11.914", "Si -1.367 9.702 13.304", "Ge -2.749 8.314 11.908", "Ge 1.344 1.386 13.297", "Si -0.032 2.781 14.695", "Si 4.179 6.955 16.084", "Ge 2.802 5.560 14.687", "Ge 1.347 4.184 16.080", "Si -0.033 5.580 17.472", "Ge -2.749 2.807 17.473", "Si -1.583 9.426 7.852", "Ge 1.146 1.156 7.808", "Si -0.001 2.745 9.162", "Si -1.347 1.374 10.535", "Ge 2.839 5.557 9.108", "Ge 1.382 4.174 10.510", "Si -0.031 5.525 11.915", "Si -1.368 4.153 13.304", "Ge 2.800 8.313 11.908", "Ge 1.344 6.935 13.297", "Si -0.031 8.330 14.695", "Si -1.370 6.955 16.082", "Ge -2.747 5.560 14.687", "Ge 1.348 9.733 16.080", "Si -0.033 11.129 17.473", "Ge -2.749 8.356 17.471", "H -2.648 2.873 7.623", "H -1.130 4.266 6.492", "H 0.110 5.599 7.577", "H 1.552 7.171 6.410", "H -2.649 8.422 7.622", "H -1.129 9.815 6.492", "H -5.438 5.599 7.578", "H 1.552 1.621 6.410", "Si -1.370 4.206 18.864", "Ge 1.344 6.980 18.863", "Si -0.036 8.378 20.255", "Si -1.373 7.004 21.647", "Ge -2.750 5.605 20.253", "Ge 1.343 9.779 21.644", "Si 5.511 5.630 23.033", "Si -1.372 9.806 24.426", "Ge -2.752 8.401 23.040", "Ge 1.338 1.477 24.430", "Si -0.042 2.877 25.820", "Si -1.380 1.504 27.213", "Ge 2.794 5.653 25.818", "Ge 1.338 4.278 27.208", "Si -0.043 5.689 28.586", "Ge -2.752 2.896 28.622", "Si -1.371 9.753 18.863", "Ge 1.345 1.432 18.862", "Si -0.034 2.831 20.254", "Si -1.372 1.455 21.641", "Ge 2.797 5.603 20.253", "Ge 1.343 4.229 21.648", "Si -0.038 5.628 23.037", "Si -1.377 4.250 24.425", "Ge -2.751 2.852 23.031", "Ge 1.343 7.029 24.424", "Si -0.032 8.432 25.813", "Si -1.374 7.052 27.188", "Ge -2.759 5.644 25.818", "Ge 1.340 9.822 27.225", "Si 5.499 5.677 28.607", "Ge -2.751 8.439 28.582", "Si -1.365 4.322 29.987", "Ge 1.323 7.068 30.005", "Si -0.057 8.480 31.391", "Si -1.404 7.106 32.772", "Ge -2.767 5.694 31.383", "Ge 1.330 9.870 32.791", "Si -0.049 0.268 34.095", "Si 4.258 4.448 35.533", "Ge -2.707 8.475 34.271", "Ge 1.271 1.593 35.644", "Si -0.166 2.953 37.038", "Ge 2.636 5.584 36.937", "Si -1.392 9.836 29.984", "Ge 1.345 1.529 29.982", "Si -0.007 2.959 31.363", "Si -1.367 1.557 32.658", "Ge 2.764 5.661 31.384", "Ge 1.341 4.307 32.867", "Si -0.122 5.732 34.186", "Si -1.427 4.283 35.539", "Ge 2.819 8.421 34.096", "Ge 1.321 7.118 35.535", "Si 0.432 8.960 36.804", "Ge -3.263 5.242 36.869", "Ti 1.461 9.675 39.351", "Ti -0.822 8.525 43.472", "Si 1.384 9.642 44.102", "Si -0.726 8.342 38.748", "Si 0.847 7.980 41.488", "Si -0.262 10.179 41.416", "Ti -3.055 7.455 39.489", "Ti 0.282 0.752 43.472", "Si -3.050 7.408 44.081", "Si 0.200 0.763 38.966", "Si -3.603 5.753 41.418", "Si 0.831 2.413 41.458", "Ti -0.866 2.917 39.517", "Ti 2.489 7.427 43.493", "Si -0.835 2.972 44.088", "Si 2.430 7.303 38.763", "Si 4.148 6.846 41.469", "Si -2.504 3.518 41.445", "Ti 3.545 5.135 39.541", "Ti 1.390 4.085 43.508", "Si 3.612 5.204 44.087", "Si 1.274 4.266 38.449", "Si 3.044 3.511 41.476", "Si 1.980 5.727 41.535", "Ru 0.328 6.251 39.815", "Ti -1.950 5.185 43.475", "Si 0.275 6.308 44.074", "Si -1.751 5.247 38.893", "Si -0.271 4.591 41.518", "Si -1.407 6.857 41.501", "Ti -3.605 5.761 46.293", "Si -0.276 10.205 45.691", "Ti 3.053 3.544 46.288", "Si 0.834 2.426 45.678", "Ti -0.274 4.654 46.290", "Si -2.494 3.542 45.687", "Ti 4.161 6.876 46.291", "Si 1.942 5.765 45.675", "Ti 0.830 7.983 46.292", "Si -1.386 6.869 45.677", "Ti -0.277 10.220 50.279", "Si -3.608 5.784 50.946", "Si 1.386 9.657 48.295", "Si 0.278 0.780 48.300", "Ti -3.052 7.461 53.073", "Si 0.278 0.800 52.583", "Si -3.607 5.796 55.065", "Si 0.832 2.467 55.065", "Ti 0.833 2.453 50.278", "Si 3.051 3.565 50.945", "Si -3.050 7.436 48.292", "Si 1.388 4.109 48.297", "Ti 3.606 5.241 53.073", "Si 1.388 4.129 52.583", "Si 3.051 3.577 55.065", "Si 1.942 5.796 55.065", "Ti -2.497 3.562 50.279", "Si -0.278 4.674 50.946", "Si -0.831 2.998 48.294", "Si -1.941 5.217 48.299", "Ti 0.277 6.351 53.073", "Si -1.942 5.239 52.583", "Si -0.278 4.686 55.065", "Si -1.388 6.906 55.065", "Ti 1.943 5.781 50.278", "Si 4.161 6.895 50.946", "Si 3.606 5.218 48.293", "Si 2.497 7.438 48.299", "Ti -0.833 3.022 53.073", "Si 2.498 7.459 52.583", "Si 4.161 6.906 55.065", "Si -2.498 3.576 55.065", "Ti -1.387 6.892 50.278", "Si 0.832 8.004 50.946", "Si 0.277 6.328 48.295", "Si -0.832 8.547 48.297", "Ti 1.387 9.680 53.073", "Si -0.832 8.569 52.582", "Si 0.832 8.016 55.065", "Si -0.278 10.235 55.065"]}, "run_times": ["r²SCAN relaxation in our DFT code, 27 runs (176 to 177 atoms): 282 to 781 s each on 16 vCPUs (AMD EPYC).", "search of the dopant's sites with the learned potential PET-MAD (176 atoms): 873 s on 16 vCPUs (AMD EPYC).", "r²SCAN single point in our DFT code, 21 runs (2 to 176 atoms): 5 to 784 s each on 16 vCPUs (AMD EPYC).", "HSE06 single point in our DFT code, 4 runs (176 atoms): 394 to 490 s each on 60 vCPUs (AMD EPYC, Intel Xeon).", "HSE06 single point in our DFT code, 4 runs (176 atoms): 143 to 217 s each on 32 vCPUs (AMD EPYC).", "r²SCAN relaxation in our DFT code, 4 runs (352 atoms): 294 to 551 s each on 32 vCPUs (AMD EPYC).", "r²SCAN single point in our DFT code, 3 runs (352 atoms): 255 to 607 s each on 32 vCPUs (AMD EPYC).", "r²SCAN band edges of a bulk crystal in our DFT code, 2 runs (4 atoms): 8 to 9 s each on 16 vCPUs (AMD EPYC).", "HSE06 band edges of a bulk crystal in our DFT code (4 atoms): 20 s on 16 vCPUs (AMD EPYC)."]}